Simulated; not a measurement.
{"formula": "C13H15FN2O3", "space_group": "P-1", "property": "Bader charges", "method": {"name": "r²SCAN+rVV10, with Bader's analysis of the density", "program": "our DFT code", "known_error": "In our tests on over 100 crystals, our DFT code's and VASP's mean charges of an element differed by 0.01 e in the median, and by about 0.3 e at most, in perchlorates, where our DFT code's match a calculation with all the electrons."}, "notes": ["Sites are numbered by element in the order of the structure's list, and are given only where an element's atoms differ by 0.05 e or more.", "A Bader charge is not an oxidation state: in a salt it's usually smaller, and in an alloy it also counts how the atoms share the space.", "Our own script averages the atoms' charges, and gives any maximum of the density on a bond between two like atoms of a non-metal or metalloid to those atoms.", "The remaining notes are on the crystal's structure and ground state.", "In a crystal of molecules, the gap in r²SCAN+rVV10 was typically 35 to 45% narrower than by G₀W₀ in our tests."], "values": {"mean_charges_e": {"C": 0.22, "H": 0.06, "O": -0.73, "N": -0.45, "F": -0.68}, "charges_of_unlike_sites_e": {"C1": 0.22, "C2": 0.0, "C3": -0.02, "C4": 0.01, "C5": 0.02, "C6": -0.01, "C7": 0.36, "C8": -0.04, "C9": 0.49, "C10": -0.01, "C11": 0.34, "C12": 0.01, "C13": 1.53, "H1": 0.02, "H2": 0.1, "H3": 0.02, "H4": 0.03, "H5": 0.13, "H6": 0.04, "H7": 0.13, "H8": 0.04, "H9": 0.07, "H10": 0.04, "H11": 0.03, "H12": 0.04, "H13": 0.07, "H14": 0.1, "H15": 0.04, "O1": -0.5, "O2": -0.47, "O3": -1.23, "N1": 0.38, "N2": -1.28}, "mean_basin_volumes_Å3": {"C": 8.8, "H": 6.3, "O": 16.6, "N": 8.8, "F": 14.5}}, "structure": {"cell": {"a": 6.533, "b": 7.855, "c": 12.06, "alpha": 78.7, "beta": 80.45, "gamma": 80.96}, "sites": [["C", "2i", 0.0065, 0.1485, 0.3211], ["C", "2i", 0.038, 0.8804, 0.7818], ["C", "2i", 0.1121, 0.1429, 0.1226], ["C", "2i", 0.1515, 0.3991, 0.824], ["C", "2i", 0.1977, 0.1941, 0.3325], ["C", "2i", 0.2, 0.3587, 0.6179], ["C", "2i", 0.2619, 0.4341, 0.9175], ["C", "2i", 0.3057, 0.1898, 0.1315], ["C", "2i", 0.3025, 0.3893, 0.714], ["C", "2i", 0.3482, 0.212, 0.2371], ["C", "2i", 0.4014, 0.7012, 0.1683], ["C", "2i", 0.5038, 0.7398, 0.264], ["C", "2i", 0.4804, 0.1992, 0.0335], ["H", "2i", 0.0216, 0.5025, 0.8074], ["H", "2i", 0.0795, 0.1207, 0.0418], ["H", "2i", 0.0876, 0.2744, 0.8511], ["H", "2i", 0.0659, 0.4582, 0.6027], ["H", "2i", 0.1875, 0.9172, 0.7885], ["H", "2i", 0.1584, 0.4329, 0.9981], ["H", "2i", 0.2292, 0.2114, 0.4145], ["H", "2i", 0.1467, 0.23, 0.6379], ["H", "2i", 0.2729, 0.8019, 0.1469], ["H", "2i", 0.3131, 0.5643, 0.8928], ["H", "2i", 0.3409, 0.5748, 0.1944], ["H", "2i", 0.3131, 0.3642, 0.54], ["H", "2i", 0.3922, 0.7369, 0.3423], ["H", "2i", 0.4996, 0.2434, 0.2453], ["H", "2i", 0.5504, 0.8713, 0.24], ["O", "2i", 0.1236, 0.8158, 0.4943], ["O", "2i", 0.3121, 0.9294, 0.5853], ["O", "2i", 0.3501, 0.8916, 0.9525], ["N", "2i", 0.1549, 0.8672, 0.5792], ["N", "2i", 0.4455, 0.3054, 0.9343], ["F", "2i", 0.3719, 0.5588, 0.6785]], "relaxed_in": "r²SCAN+rVV10", "starting_structure": "a measured one from the Crystallography Open Database"}, "ground_state": {"method": "r²SCAN+rVV10", "program": "our DFT code", "energy_above_hull_meV_per_atom": 284, "magnetic_order": "none"}, "notes_on_the_results": {"notes": ["The remaining notes are on the crystal's structure and ground state.", "Its volume ends 8% smaller than in the measured structure from which it began. The calculation leaves out thermal and zero-point expansion."]}, "run_times": {"this_property": ["Our DFT code, r²SCAN+rVV10 single point with Bader charges (68 atoms, 80 k-points): 41 s on 16 vCPUs (AMD EPYC)."]}}